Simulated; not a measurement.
{"formula": "Ti2AlB6", "space_group": "P6/mmm", "property": "optical response and colour of a metal", "method": {"name": "r²SCAN", "program": "dft", "known_error": "In our tests on 21 metals, its reflectance near 633 nm missed the measured one by 4 percentage points in the median, but by 19 to 28 in copper, TiN and AuAl₂, and in an earlier test by 38 in VN."}, "notes": ["The spectrum is that of independent particles, without local fields or spin–orbit coupling. The free electrons' damping isn't calculated, but taken as 0.1 eV. The transitions between bands are smeared by 0.1 eV, and their lifetimes, which would smooth peaks and dips, are left out.", "A reflectance is a flat surface's at normal incidence, and the colour is that of its mirror reflection in daylight. They and ε are means over polarisations. The film is free-standing and has that mean ε, and the sunlight is AM1.5G. The sphere is far smaller than the wavelength, and a value for a range is a mean over photon energy.", "The lowest plasmon is taken as the first energy at which ε₁ rises through zero with an ε₂ under 2, or under 5 if that zero is sharp. The strongest peak of energy loss can lie far higher. Over 8 eV ε₁ often grazes zero, so the plasmon can be many eV wide, and another zero could have counted. Its energy hasn't been tested against measurement."], "caution": "The crystal's structure or ground state is in some doubt; see the notes after the results.", "values": {"unscreened_plasma_energy_of_free_electrons_eV": 4.31, "least_unscreened_plasma_energy_over_polarisations_eV": 4.03, "polarisation_of_plasmon_and_onset": "none, as they are those of the mean ε", "lowest_plasmon_eV": 22.85, "interband_onset_eV": null, "reflectance_percent": {"450 nm": 52, "550 nm": 52, "633 nm": 53, "650 nm": 53}, "permittivity_at_633_nm": {"ε1": 3.5, "ε2": 22}, "interband_ε2": {"0.5 eV": 17, "0.75 eV": 25, "1 eV": 32, "1.25 eV": 30, "1.5 eV": 25, "2 eV": 21, "3 eV": 13, "5 eV": 8.6}, "colour_CIELAB": {"L*": 77, "a*": 0, "b*": 0, "C*": 0}, "sunlight_absorbed_by_an_opaque_piece_percent": 45, "daylight_through_a_10_nm_film_percent": 21, "width_of_hyperbolic_range_eV": 0.0, "absorption_of_a_small_sphere_in_water_um2_per_um3": {"400 to 700 nm": 14, "700 to 1350 nm": 4.8}, "mean_interband_ε2_from_800_to_2500_nm": 27}, "structure": {"cell": {"a": 3.004, "c": 9.802}, "sites": [["Ti", "2e", 0, 0, 0.3381], ["Al", "1a", 0, 0, 0], ["B", "2d", "1/3", "2/3", 0.5], ["B", "4h", "1/3", "2/3", 0.1655]], "relaxed_in": "r²SCAN", "starting_structure": "a calculated one, made by putting other elements into a structure from the Materials Project or the Crystallography Open Database and relaxing it with the learned potential PET-OMat"}, "ground_state": {"method": "r²SCAN", "program": "dft", "energy_above_hull_meV_per_atom": 41, "magnetic_order": "none"}, "notes_on_the_results": {"notes": ["The free electrons' plasma energy is 4.31 eV (4.4 across c and 4.0 along c). The mean ε₁ first rises through zero at 0.67 eV, but with an ε₂ of 27 that is too damped to count as a plasmon. The lowest zero that is sharp, or has little loss, is the plasmon at 22.85 eV.", "Up to 8 eV, the mean ε₂ of the transitions between bands has a local peak of 33 at 1.1 eV. It is already over 1 at 0.3 eV, the lowest energy that is looked at, so no onset is given. A clear window, in which it stays under 1 just above the plasmon, is looked for only where the plasmon lies under 5 eV.", "At 633 nm, depending on the polarisation, it reflects 51% across c and 55% along c, a contrast of 3 points by the unrounded values.", "The absorption of a small sphere of it in water has no strong, clear peak between 0.5 and 5 eV, but rises to 44 μm² per μm³ by 5 eV. The sphere's plasmon needs ε₁ near −3.5 and a small ε₂.", "From 6.84 eV to 7.93 eV, ε₁ is negative for one polarisation and positive for another, and that is the widest of several such stretches. But to count as hyperbolic it has to be larger in size than ε₂ in both, and no such range is 0.05 eV wide. Within that stretch it comes nearest at 7.48 eV, where ε is 3.1 + 8.6i across c and −2.4 + 9.7i along c.", "The remaining notes are on the crystal's structure and ground state.", "Another structure of this formula, one from Alexandria in space group P6/mmm too but with its atoms arranged differently, lies 5 meV per atom below the crystal."]}, "run_times": {"this_property": ["r²SCAN single point with independent-particle optics (9 atoms, 980 k-points, 61 bands, k·p interpolation between the k-points): 35 s on 4 vCPUs (AMD EPYC)."]}}